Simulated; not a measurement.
{"formula": "Sc6FeSb2", "space_group": "P-62m", "property": "magnetic moments under pressure", "method": {"name": "r²SCAN, from cells of slightly less and more volume with the shape and atoms relaxed, at 0 K", "program": "dft", "known_error": "In our tests of r²SCAN on three strongly magnetic metals, the net moment's fall with pressure was within 12% of the measured one in two of them, but three times too small in YFe₂, and in 29 crystals whose d ln m/d ln V was 1 or more, another meta-GGA found no magnetic order in half, and typically differed by a factor of two in the rest."}, "notes": ["The values leave out spin–orbit coupling.", "The remaining notes are on the crystal's structure and ground state.", "r²SCAN puts the magnetic metals Cr, Fe and Co too low in energy beside many of their compounds, so one that has been made can seem unstable, most of all where that element is among its competing phases.", "r²SCAN can give a metal moments that are too large, or that the real one lacks, and can choose the wrong order."], "caution": "Some of these results are doubtful; see the notes after them.", "values": {"log_moment_slope_with_log_volume": 1.71, "hydrostatic_bulk_modulus_GPa": 74.1}, "structure": {"cell": {"a": 7.645, "c": 3.948}, "sites": [["Sc", "3f", 0.3917, 0, 0], ["Sc", "3g", 0.7637, 0, 0.5], ["Fe", "1a", 0, 0, 0], ["Sb", "2d", "1/3", "2/3", 0.5]], "relaxed_in": "r²SCAN", "starting_structure": "a measured one from the Crystallography Open Database"}, "ground_state": {"method": "r²SCAN", "program": "dft", "energy_above_hull_meV_per_atom": 19, "magnetic_order": "ferromagnetic"}, "notes_on_the_results": {"notes": ["With 2% less and more volume (steps of 0.02 in ln V), and the shape and atoms relaxed, in the same magnetic order, the pressure changes by +1.54 and −1.42 GPa, which is a bulk modulus of 74.1 GPa. Each 1% of volume changes a by 0.27% and c by 0.47%.", "The integral of the spin density's size, which is 0.48 μB per atom, changes by −3.45% when squeezed and by +3.41% when stretched, so d ln m/d ln V is 1.71. The net moment changes by +0.016 and −0.021 μB per formula unit.", "Its elastic constants didn't settle whether the structure is mechanically stable, and these results are for it with its symmetry kept."]}, "run_times": {"this_property": ["r²SCAN relaxation in a fixed cell, 5 runs (9 atoms, 637 k-points, spin-polarised): from 56 s (1 step) to 1.7 min (3 steps) on 16 vCPUs (AMD EPYC), summing to 7.4 min."]}}